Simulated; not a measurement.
{"property": "migration barrier of a dopant or an impurity", "host": "SrTiO3", "host_structure": "tetragonal", "guest": "Cl", "defect": "interstitial Cl", "charge": -1, "unpaired_electrons": 0, "choice_of_charge": "A rough first look in r²SCAN tried the charges +1 and −1. This one was taken as the lowest of those over part of the gap. It needn't be the stable one at a given Fermi level.", "definition": "The highest point of the lowest path that was found on which the guest can travel without end in at least one direction, counted from the defect's lowest form (a form is a relaxed local minimum), at a fixed charge and spin. As for diffusion in equilibrium, the path needn't pass through that form, though a guest that starts there has to get out of it first. The guest may take a host atom's site while that atom stays beside it (within 3.3 Å for the lowest form, unless the path has a lower one, and about 4.7 Å on the way, or 0.3 Å more in the larger cell). It leaves out the energy to form the defect, and any trapping at others.", "method": "Plane-wave PAW DFT in our DFT code, on the host's r²SCAN lattice, with the supercell fixed and all atoms free. Forms were relaxed from many starts and joined by climbing-image elastic bands, in r²SCAN at 420 eV, in 80 sites with one mean-value k-point. The search then went on from its low forms and hops in 270 sites with one mean-value k-point. In all it took 289 relaxations and 239 bands in r²SCAN. r²SCAN's barrier is from single points on the deciding structures, at 520 eV with 2×2×2 k-points. HSE06's adds to each of those the change from r²SCAN to HSE06 in the 80-site cell, where both relaxed the forms and the bands. HSE06 had no search of its own. The barrier has no spin polarisation. Single points at 420 eV, with the searches' k-points, then tested the lowest form and the highest saddle against r²SCAN's triplet and, if that lay under 2.5 eV above, against a start with opposite spins. Warnings about magnetism can come from those. A charged cell has a uniform background, and no correction, which would nearly cancel in a barrier. There is no zero-point, thermal, spin–orbit or added dispersion term.", "known_errors": "Against measured barriers of interstitials, r²SCAN missed 13 in covalent semiconductors, mostly silicon, by 0.11 eV on average (at worst 0.75 too low); 5 of H, Li and He in TiO₂, SnO₂ and In₂O₃ by 0.42 eV on average (at worst 1.15 too low); and 10 loosely measured ones, most in nitrides, by 0.43 eV on average (at worst 1.15 too low). HSE06 did about as well. None was of a halogen or in HfO₂, ZrO₂ or Al₂O₃, and a measured barrier can include trapping or be along a harder direction. The search can miss a lower form or path. A second one, with other random starts and twice the effort, moved 3 of 97 barriers by over 0.1 eV. VASP, on the same structures, came within 0.02 eV of 18 r²SCAN barriers of closed-shell defects in hosts with a gap, on average, and 0.11 at worst.", "migration_barrier_eV": {"r2SCAN": 1.63, "HSE06": 1.53}, "r2SCAN_barrier_is_for_travel": "in all three dimensions, to within about 0.05 eV", "directions": {"about": "These are r²SCAN's as relaxed, and those by extent count from form A. Directions and planes are in the conventional cell, and stand for their equivalents, which together may span more dimensions than one path does. All but the lowest had a lighter search, and so are upper bounds.", "r2SCAN_barriers_by_extent_of_travel_eV": {"along [0 0 1]": 1.63, "in all three dimensions": 1.65}}, "path": {"about": "Structures and energies here are r²SCAN's as relaxed, before the final single points, and energies count from form A. A letter stands for all of a form's copies by symmetry, and a hop may be taken either way. Up to five of the lowest forms are listed, with those on the path. Other atoms than those named may lie well off their sites.", "forms": {"A": {"r2SCAN_energy_eV": 0.0, "is": "Cl on a site of O, with a displaced O atom 4.1 Å from it. Nearest to the guest are 2 Ti at 2.37 to 2.45 Å, 8 O at 2.68 to 2.92 Å and 4 Sr at 2.82 to 2.95 Å."}, "B": {"r2SCAN_energy_eV": 0.45, "is": "Cl 0.4 Å from a site of O, with a displaced O atom 4.0 Å from it. Nearest to the guest are 2 Ti at 2.36 to 2.38 Å, 7 O at 2.58 to 2.92 Å and 2 Sr at 2.68 to 2.78 Å."}, "C": {"r2SCAN_energy_eV": 0.47, "is": "Cl 0.6 Å from a site of O, with a displaced O atom 4.0 Å from it. Nearest to the guest are 2 Ti at 2.36 to 2.38 Å, 7 O at 2.59 to 2.92 Å and 2 Sr at 2.67 to 2.80 Å."}, "D": {"r2SCAN_energy_eV": 0.49, "is": "Cl on a site of O, with a displaced O atom 2.9 Å from it. Nearest to the guest are 2 Ti at 2.34 to 2.35 Å, 2 Sr at 2.78 to 2.87 Å and 7 O at 2.86 to 2.88 Å."}, "E": {"r2SCAN_energy_eV": 0.52, "is": "Cl 0.4 Å from a site of O, with a displaced O atom 2.9 Å from it. Nearest to the guest are 2 Ti at 2.34 Å, 2 Sr at 2.76 to 2.84 Å and 7 O at 2.84 to 2.90 Å."}, "F": {"r2SCAN_energy_eV": 0.57, "is": "Cl 0.3 Å from a site of O, with a displaced O atom 3.1 Å from it. Nearest to the guest are 2 Ti at 2.31 to 2.35 Å, 2 Sr at 2.79 to 2.86 Å and 4 O at 2.86 to 2.89 Å."}, "G": {"r2SCAN_energy_eV": 0.57, "is": "Cl on a site of O, with a displaced O atom 3.1 Å from it. Nearest to the guest are 2 Ti at 2.31 to 2.35 Å, 2 Sr at 2.78 to 2.86 Å and 4 O at 2.86 to 2.89 Å."}, "H": {"r2SCAN_energy_eV": 0.58, "is": "Cl on a site of O, with a displaced O atom 3.1 Å from it. Nearest to the guest are 2 Ti at 2.31 to 2.36 Å, 2 Sr at 2.79 to 2.86 Å and 6 O at 2.86 to 2.89 Å."}, "I": {"r2SCAN_energy_eV": 1.37, "is": "Cl between the sites. Nearest to the guest are 3 O at 2.34 to 2.47 Å, 2 Ti at 2.35 Å, 2 Sr at 2.56 to 2.58 Å and 1 O at 2.71 Å."}, "J": {"r2SCAN_energy_eV": 1.43, "is": "Cl between the sites. Nearest to the guest are 3 O at 2.34 to 2.47 Å, 2 Ti at 2.35 Å, 2 Sr at 2.57 Å and 1 O at 2.72 Å."}}, "hops": [{"hop": 1, "between": ["C", "E"], "largest_moves": "O by 1.3 Å", "r2SCAN_energies_along_it_eV": [0.44, 0.84, 1.25, 0.81, 0.48, 0.52]}, {"hop": 2, "between": ["I", "C"], "largest_moves": "O by 1.4 Å, O by 1.0 Å and Cl by 0.9 Å", "r2SCAN_energies_along_it_eV": [1.41, 1.37, 1.63, 1.29, 0.63, 0.47, 0.47], "is_the_highest": true}, {"hop": 3, "between": ["I", "J"], "largest_moves": "Cl by 0.8 Å", "r2SCAN_energies_along_it_eV": [1.39, 1.41, 1.56, 1.44, 1.43]}, {"hop": 4, "between": ["B", "C"], "largest_moves": "O by 0.5 Å and O by 0.5 Å", "r2SCAN_energies_along_it_eV": [0.46, 0.49, 0.53, 0.5, 0.45]}, {"hop": 5, "between": ["B", "A"], "largest_moves": "O by 1.3 Å and Cl by 0.4 Å", "r2SCAN_energies_along_it_eV": [0.45, 0.55, 1.05, 0.21, 0.0]}], "a_sequence_of_hops_that_repeats": [1, 2, 3, 3, 2, 4, 5, 5, 4, 1], "at_the_highest_saddle": "Nearest to the guest are 2 Ti at 2.38 to 2.39 Å, 3 O at 2.44 to 2.53 Å, 2 Sr at 2.57 to 2.60 Å and 3 O at 2.86 to 2.95 Å.", "r2SCAN_top_of_the_lowest_path_found_that_passes_through_D_as_relaxed_eV": 1.65}, "r2SCAN_as_relaxed_by_sites_in_the_supercell_eV": {"80": 1.83, "270": 1.63, "80, for the larger cell's form and saddle": 1.81}, "structures": {"about": "The cells are the host's r²SCAN ones. The atoms are those within 4.5 Å of the guest, in Å from it, as r²SCAN relaxed them. The saddle needn't lie beside the lowest form.", "space_group": "I4/mcm (140)", "conventional_cell_ang": [[5.518, 0.0, 0.0], [0.0, 5.518, 0.0], [0.0, 0.0, 7.827]], "supercell_ang": [[-16.554, 0.0, 0.0], [0.0, 16.554, 0.0], [8.277, -8.277, -11.741]], "lowest_form": ["Cl 0.00 0.00 0.00", "Ti 1.55 1.79 -0.02", "Ti -1.85 -1.60 0.00", "O -1.31 -1.14 2.05", "O -1.35 -1.10 -2.04", "Sr 1.41 -1.24 2.10", "Sr 1.41 -1.23 -2.12", "O -0.32 -2.82 -0.01", "O -0.08 2.89 -0.01", "O -2.90 0.04 0.03", "O 1.43 1.63 -1.93", "O 1.38 1.66 1.96", "O 2.89 0.41 0.04", "Sr -1.43 1.60 2.00", "Sr -1.42 1.61 -2.02", "O 2.51 -2.39 0.01", "O -0.09 0.29 -3.92", "O -0.09 0.29 3.94", "O -2.81 2.92 0.01", "Ti 1.33 -3.88 -0.02", "O -2.94 -2.64 -1.10", "O -2.94 -2.64 1.10", "O 2.65 3.19 0.01", "Ti -1.42 -1.19 3.84", "Ti -1.42 -1.18 -3.84", "Ti 4.12 -1.13 -0.02", "Ti 1.35 1.59 3.89", "Ti -4.15 1.58 -0.02", "Ti 1.35 1.59 -3.93"], "highest_saddle": ["Cl 0.00 0.00 0.00", "Ti -1.51 1.40 -1.20", "Ti 1.34 -1.43 -1.36", "O 0.31 -0.37 -2.39", "O -1.72 1.56 0.97", "O 1.58 -1.71 0.99", "Sr 1.69 1.61 1.06", "Sr -1.67 -1.74 0.98", "O -0.13 -0.20 2.85", "O -2.70 -0.21 -1.07", "O -0.14 2.73 -1.11", "O -0.10 -2.81 -1.09", "O 2.83 -0.21 -1.13", "Ti -1.40 1.32 2.74", "Ti 1.35 -1.43 2.74", "O -1.56 1.36 -3.06", "Sr 1.47 1.48 -3.09", "Sr -1.56 -1.53 -3.10", "O 0.08 2.56 2.85", "O 2.68 2.59 -1.06", "O 2.65 0.00 2.89", "O -2.94 2.55 -1.13", "O -2.88 -0.06 2.86", "O 0.02 -2.97 2.86", "O 1.83 -1.99 -3.17", "O 2.68 -3.03 -1.04", "O -2.89 -2.98 -1.06", "O 1.38 4.07 0.90", "Sr -1.40 4.08 0.88", "Sr 4.09 -1.46 0.84", "O 4.15 1.27 0.90", "Ti 1.36 4.11 -1.09", "Ti 4.13 1.30 -1.10", "Sr -4.20 1.30 0.87", "Sr 1.35 -4.20 0.85"]}, "warnings_in_any_run_including_those_set_aside": {"cutoff_below_recommended": "The cutoff of 420 eV is below the recommended 500 eV.", "changed_orbitals": "An atom's p, d or f electrons moved to other orbitals or atoms between two SCF runs.", "barrier_in_doubt": "The path is highest at an end point, so it has no barrier, to the accuracy of force_tolerance.", "neb_end_point": "The first end point is at least 0.021 eV higher than another geometry on the same side of the energy maximum, so the barrier from this end point is underestimated.", "neb_electronic_states": "The barrier may be based on energies from two different electronic states.", "lost_moment": "An atom or the cell lost its initial magnetic moment."}, "run_times": ["a first look at one charge, with several r²SCAN relaxations side by side, in our DFT code (81 atoms): 252 s on 16 vCPUs (AMD EPYC).", "a stretch of the search, which is many r²SCAN relaxations and elastic bands, in our DFT code, 12 runs (81 to 271 atoms): 1,447 to 7,385 s each on 16 vCPUs (AMD EPYC).", "r²SCAN single point, in our DFT code, 2 runs (81 atoms): 16 to 21 s each on 16 vCPUs (AMD EPYC).", "r²SCAN single point, at the higher cutoff and on the finer mesh, in our DFT code, 6 runs (271 atoms): 384 to 427 s each on 16 vCPUs (AMD EPYC).", "relaxations in r²SCAN and then in HSE06, in our DFT code (81 atoms): 103 s on 16 vCPUs (AMD EPYC).", "elastic bands in r²SCAN and then in HSE06, with their ends' relaxations, in our DFT code, 5 runs (81 atoms): 340 to 507 s each on 16 vCPUs (AMD EPYC).", "HSE06 single point, in our DFT code (81 atoms): 58 s on 16 vCPUs (AMD EPYC).", "r²SCAN single points that test a closed shell against spin-polarised states, in our DFT code (271 atoms): 883 s on 16 vCPUs (AMD EPYC).", "r²SCAN and HSE06 single points that test a closed shell against spin-polarised states, in our DFT code, 2 runs (81 atoms): 156 to 310 s each on 16 vCPUs (AMD EPYC)."]}